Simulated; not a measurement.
{"formula": "CaPtSi", "space_group": "P2_1/c", "property": "orbital make-up of the electronic states", "method": {"name": "r²SCAN, with Löwdin's projections of the states", "program": "our DFT code", "known_error": "In our tests on 61 crystals, our DFT code and VASP agreed within 0.05 eV on a centre and 1 point on a share nine times in ten, but another choice of orbitals often changes a share by 10 to 60% of itself, and typically moves a centre by 0.1 eV, or by 0.3 for an early metal's d and 0.7 for a metal's p."}, "notes": ["Our DFT code projects the states on free atoms' orbitals, made orthogonal by Löwdin's method, and our own script averages over energy, so counts and shares are approximate.", "A shell's centre is the mean energy of the middle 80% of its filled states, over all its element's atoms, and its marks are the means around their 10% and 90% points. Its count includes its share of the bonds, so a formally empty shell has one too.", "Energies are from the Fermi level, and states are counted down to −12 eV, or −17 for Si 3p. A shell may have gaps between its marks, so its centre is a mean and needn't be a level. Weight in a distant band can pull a mark far out, and the centre too.", "Densities of states are of both spins, and are converged to about 5%, except beside narrow peaks and in dips. Those at the Fermi level are averaged over about 0.1 eV, so beside a steep edge they take in its tail.", "The rest of the states lies in shells that aren't named, such as most elements' outer s, or in no orbital, as between the atoms. Most metals' empty p shells aren't projected on, so their neighbours' counts and shares take in part of that weight.", "The empty d shell of Ca is projected on for the shares, and not for the counts.", "The d shell of Ca is wide enough to take in part of the neighbours' states, so its weight at the Fermi level can be too high.", "These states are calculated without spin–orbit coupling, which would split Pt 5d.", "The remaining notes are on the crystal's structure and ground state.", "A real form can lie above another if it is made at high pressure or temperature. DFT can also misrank two forms, as r²SCAN puts rutile above anatase, and hcp Co above bcc."], "structure": {"cell": {"a": 5.935, "b": 5.9, "c": 7.699, "beta": 117.79}, "sites": [["Ca", "4e", 0.2039, 0.1299, 0.3868], ["Pt", "4e", 0.3759, 0.6078, 0.3095], ["Si", "4e", 0.2381, 0.6221, 0.5556]], "relaxed_in": "r²SCAN", "starting_structure": "a calculated one from the Materials Project"}, "values": {"filled_shells": {"Pt 5d": {"electrons_per_atom": 9.2, "centre_eV": -4.07, "lower_mark_eV": -5.9, "upper_mark_eV": -2.6}, "Si 3p": {"electrons_per_atom": 3.3, "centre_eV": -3.51, "lower_mark_eV": -6.2, "upper_mark_eV": -0.9}}, "states_at_the_fermi_level_per_eV_per_atom": 0.21, "mean_states_per_eV_per_atom_in_ranges_from_the_fermi_level": {"−1.5 to 0 eV": 0.33, "−0.3 to 0 eV": 0.17, "0 to 0.3 eV": 0.26, "0 to 1.5 eV": 0.44}, "shares_at_the_fermi_level_percent": {"Si 3p": 31, "Ca 3d": 25, "Pt 5d": 18, "the rest": 25}, "states_at_the_fermi_level_per_eV_per_atom_of_its_element": {"Ca 3d": 0.15, "Pt 5d": 0.11, "Si 3p": 0.2}}, "ground_state": {"method": "r²SCAN", "program": "our DFT code", "energy_above_hull_meV_per_atom": 23, "magnetic_order": "none"}, "notes_on_the_results": {"notes": ["Within 1.5 eV of the Fermi level the density of states, per eV and atom and averaged over about 0.1 eV, is highest (0.67) at +1.15 eV. Within 1.5 eV of the Fermi level it is lowest (0.17) at −0.20 eV.", "The remaining notes are on the crystal's structure and ground state.", "The crystal lies 23 meV per atom above another structure of this formula, one from the Materials Project in space group P2_13."]}, "run_times": {"this_property": ["Our DFT code, r²SCAN single point with density of states, 2 runs (12 atoms, 210 k-points, 1,320-point k-mesh for the density of states): 37 s each on 16 vCPUs (AMD EPYC).", "Of these, the runs added for the analysis of the shells (methods run: r²SCAN) used 9.9 vCPU-minutes.", "Of these, the runs added for the analysis of the Fermi level (methods run: r²SCAN) used 9.9 vCPU-minutes.", "A calculation may also rest on runs that weren't added for it."]}}